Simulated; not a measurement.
{"formula": "SbI3", "space_group": "R-3", "property": "point defect", "of": {"defect": "interstitial I"}, "method": {"name": "HSE06 supercell at one k-point, with the atoms held where r²SCAN+rVV10 left them after a search in PBEsol, and corrected for its size", "program": "VASP 6.6.1, with our DFT code for the band gap and the permittivities, and pydefect 0.10.1 for the correction"}, "notes": ["Charges from +5 to −1 were calculated, in a supercell of 48 atoms whose images lie 13.3 Å apart. There, at one mean-value k-point, away from Γ, VASP relaxed 29 defect structures with PBEsol, and then, with r²SCAN+rVV10, the best at each charge that the defect held. A relaxation stops, often at its first step in the second functional, once it is predicted to gain under 4 meV more in the first or 8 meV in the second, and that gain is counted. One that runs out of steps may have up to 50 meV left. The size correction (after Kumagai and Oba) uses a static permittivity of 7 to 22 by axis.", "Only the nearest neighbours are listed, so longer bonds may be left out.", "The remaining notes are on the crystal's structure and ground state.", "The gap of a halide in r²SCAN+rVV10 is typically 25 to 35% too narrow, by our tests.", "With spin–orbit coupling a gap in r²SCAN+rVV10 is usually too narrow, so it needn't be nearer the real one than the gap without."], "caution": "Some of these results are doubtful; see the notes after them.", "structure": {"cell": {"a": 7.424, "c": 20.703}, "sites": [["Sb", "6c", 0, 0, 0.1683], ["I", "18f", 0.0058, 0.3366, 0.919]], "relaxed_in": "r²SCAN+rVV10", "starting_structure": "a measured one from the Crystallography Open Database"}, "values": {"host_band_gap_eV": 2.61, "stable_charges": [1, -1], "transition_levels": [{"charges": "+1/-1", "above_valence_band_eV": 1.1, "below_conduction_band_eV": 1.51}]}, "ground_state": {"method": "r²SCAN+rVV10", "program": "our DFT code", "energy_above_hull_meV_per_atom": 0, "magnetic_order": "none"}, "notes_on_the_results": {"notes": ["VASP then ran HSE06 on eight of the defect's structures and on the perfect cell, with the atoms held. Those are the states that were stable in r²SCAN or might become so, and the hybrid hasn't tested any other charge. The valence-band top is the perfect cell's highest level, moved by r²SCAN's step from its k-point to the true top, and the gap of 2.6 eV is HSE06's by our DFT code. These values leave out spin–orbit coupling, which narrows the ground state's gap by 0.41 eV.", "As the Fermi level rises through the gap, the defect's charge goes from +1 to −1. (+1/−1) lies 1.10 eV above the valence-band top and 1.51 eV below the conduction-band bottom. It takes more than one electron at once (negative U), and there the charge 0 lies 0.28 eV higher.", "Counting from the valence-band top, the study from r²SCAN+rVV10's energies, in the same gap, has (+3/+1) at 0.01 eV; (+1/−1) at 1.10 eV.", "At a charge of −1, it has 2 Sb at 3.01 to 3.05 Å and 3 I at 3.50 to 3.56 Å, and one I atom has moved 1.2 Å away from it. At a charge of +1, it has 2 I at 2.84 to 2.90 Å, and one I atom has moved 1.2 Å away from it.", "At a charge of +3 at least one starting structure didn't settle, or rearranged the whole cell, and is left out.", "HSE06 often makes so wide a gap too narrow, by a few tenths of an eV or, in the widest, by over 2 eV, so levels may lie further from one edge or both than is given, and one just inside the true gap may be missed."], "on_the_method": {"known_error": "This sort of defect wasn't checked systematically, but donors' levels deeper than 0.1 eV were 0.3 eV from measured ones on average, and anion vacancies' 0.5 eV."}}, "run_times": {"this_property": ["Our DFT code, r²SCAN single point, 2 runs (8 atoms): 9 s (3×3×3 k-mesh) and 13 s (5×5×5 k-mesh) on 4 vCPUs (AMD EPYC).", "Our DFT code, r²SCAN single point with band energies, 3 runs (8 atoms, 3×3×3 k-mesh): from 11 s (bands at 15 k-points) to 17 s (bands at 51 k-points) on 4 vCPUs (AMD EPYC), summing to 43 s.", "Our DFT code, HSE06 single point with band energies (8 atoms, 3×3×3 k-mesh, bands at 6 k-points): 50 s on 16 vCPUs (AMD EPYC).", "Our DFT code, r²SCAN single point with band energies (8 atoms, 4×4×4 k-mesh, bands at 4 k-points): 12 s on 4 vCPUs (AMD EPYC).", "Our DFT code, r²SCAN DFPT Γ-point phonons, permittivity and Born charges with their ground state (8 atoms, 4×4×4 k-mesh, further k-points of its own for the field's response): 23 s on 16 vCPUs (AMD EPYC).", "pydefect, finite-size charge corrections, 48 runs: 2 s each on 4 vCPUs, summing to 96 s.", "Its runs, timed or not, include those on the perfect crystal, and the semilocal search for the defect's structures."]}}